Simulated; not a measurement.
{"formula": "MgH2", "space_group": "P4_2/mnm", "property": "lattice thermal conductivity", "of": {"temperature_K": 600}, "method": {"name": "the phonons' Boltzmann equation with three-phonon, four-phonon and isotope scattering, and wave-like tunnelling between branches, on forces from r²SCAN", "program": "The DFT code, phono3py 4.13 and FourPhonon 1.3, with our own scripts for the force constants", "known_error": "In our test of r²SCAN near 300 K on 7 crystals with such strongly damped phonons, it was typically a factor of 1.4 from the measured value, and mostly too low. None of those was a metal or a magnet, or held hydrogen."}, "notes": ["The conductivity is a mean over directions, for the perfect lattice as it is at 0 K, whether or not that survives to this temperature.", "The force constants were fitted to the forces in 108 randomly displaced supercells, with Born charges found by perturbation theory with r²SCAN.", "The strongest bonds set the cubic forces' share, which says little of a loosely held atom.", "The carriers' medians are weighted by the heat that each mode carries, and that of the free path needn't be the product of the other two. These medians follow whichever modes still carry the heat, so more scattering can raise them.", "Branches are counted from the lowest at each wavevector.", "The phonons' mesh has 2,057 wavevectors, and a listed mode's share of the heat is that of all its equivalent wavevectors together. The modes nearest Γ also stand for the longer waves that the mesh misses, so their shares, and those of the lowest frequencies, depend on the mesh.", "Tunnelling between branches is in the conductivity, and is left out of the shares of the heat and of the medians.", "The grains' walls are taken to scatter every phonon. The values by axis within one grain have the bulk crystal's tunnelling.", "Hydrogen's zero-point motion is large, and its effect on the force constants is left out. In our test, r²SCAN gave LiH 1.5 times its measured conductivity, and NaH 3 times a pressed pellet's.", "Wavevectors q are in the reciprocal axes of the conventional cell.", "The remaining notes are on the crystal's structure and ground state.", "The gap in r²SCAN is typically 20 to 30% too narrow, by our tests."], "caution": "Some of these results are doubtful; see the notes after them.", "structure": {"cell": {"a": 4.485, "c": 2.996}, "sites": [["Mg", "2a", 0, 0, 0], ["H", "4f", 0.3047, 0.3047, 0]], "relaxed_in": "r²SCAN", "starting_structure": "a measured one from the Crystallography Open Database"}, "values": {"conductivity_W_per_m_K": 15, "conductivity_by_axis_W_per_m_K": {"a": 13, "b": 13, "c": 20}, "isotopically_pure_conductivity_W_per_m_K": 16, "conductivity_in_100_nm_grains_W_per_m_K": 12, "conductivity_by_axis_within_one_100_nm_grain_W_per_m_K": {"a": 9.9, "b": 9.9, "c": 15}, "frequency_below_which_heat_is_carried_in_100_nm_grains_cm-1": {"50%": 174, "90%": 562}, "percent_of_heat_by_the_lowest_three_branches_in_100_nm_grains": 61, "lattice_thermal_diffusivity_mm2_per_s": 5.0, "isochoric_heat_capacity_MJ_per_m3_K": 3.04, "heat_carriers": {"median_free_path_nm": 14, "median_speed_km_per_s": 4.8, "median_lifetime_ps": 2.9, "percent_of_heat_capacity_that_carries_half_the_heat": 3.6}, "frequency_below_which_heat_is_carried_cm-1": {"50%": 150, "90%": 492}, "percent_of_heat_by_frequency_cm-1": {"0 to 100": 29, "100 to 200": 37, "200 to 300": 18, "300 to 400": 4, "400 to 500": 2, "500 to 600": 4, "600 to 700": 3, "over 700": 4}, "percent_of_heat_by_branch": {"1": 23, "2": 18, "3": 27, "4": 8, "5": 8, "6": 4, "7 to 18": 12}, "modes_that_carry_the_most_heat": [{"branch": 3, "at": "q = (1/11, 0, 1/17)", "equivalent_wavevectors": 8, "frequency_cm-1": 81, "speed_km_per_s": 8.8, "lifetime_ps": 14, "percent_of_heat": 3.2}, {"branch": 3, "at": "q = (1/11, 0, 0)", "equivalent_wavevectors": 4, "frequency_cm-1": 49, "speed_km_per_s": 7.2, "lifetime_ps": 35, "percent_of_heat": 3.1}, {"branch": 3, "at": "q = (0, 0, 1/17)", "equivalent_wavevectors": 2, "frequency_cm-1": 63, "speed_km_per_s": 9.6, "lifetime_ps": 28, "percent_of_heat": 2.1}, {"branch": 1, "at": "q = (1/11, 0, 0)", "equivalent_wavevectors": 4, "frequency_cm-1": 35, "speed_km_per_s": 5.1, "lifetime_ps": 36, "percent_of_heat": 1.6}, {"branch": 1, "at": "q = (1/11, 0, 1/17)", "equivalent_wavevectors": 8, "frequency_cm-1": 46, "speed_km_per_s": 4.8, "lifetime_ps": 24, "percent_of_heat": 1.6}, {"branch": 3, "at": "q = (1/11, 1/11, 1/17)", "equivalent_wavevectors": 8, "frequency_cm-1": 101, "speed_km_per_s": 8.3, "lifetime_ps": 7.3, "percent_of_heat": 1.3}, {"branch": 3, "at": "q = (2/11, 0, 1/17)", "equivalent_wavevectors": 8, "frequency_cm-1": 116, "speed_km_per_s": 7.6, "lifetime_ps": 8.3, "percent_of_heat": 1.1}, {"branch": 3, "at": "q = (2/11, 1/11, 1/17)", "equivalent_wavevectors": 16, "frequency_cm-1": 135, "speed_km_per_s": 7.5, "lifetime_ps": 4.3, "percent_of_heat": 1.1}], "heat_capacity_weighted_anharmonic_linewidth_percent_of_frequency": 4.4, "cubic_forces_at_classical_thermal_displacements_percent_of_harmonic": 29, "four_phonon_percent_of_heat_carrying_phonons_scattering": 12, "tunnelling_percent_of_conductivity": 3}, "ground_state": {"method": "r²SCAN", "program": "dft", "energy_above_hull_meV_per_atom": 0, "magnetic_order": "none"}, "notes_on_the_results": {"notes": ["The conductivity would be 17% higher without four-phonon scattering, and 1% lower in the relaxation-time approximation.", "Our own correction for the longest sound waves, which phono3py's mesh samples poorly, gives 8% of the conductivity.", "Tunnelling isn't calculated again for the mean values without four-phonon scattering, with one isotope of each element and in grains, but is held at 0.42 W/(m K).", "By the fitted force constants, the lowest optical mode at Γ is 197 cm⁻¹, moving the atoms mostly along c, with 98% of its kinetic energy on Mg; and the lowest mode of the waves that double the cell, at M, is 113 cm⁻¹, moving the atoms mostly perpendicular to c, with 97% of its kinetic energy on Mg.", "At 600 K its phonons are strongly damped. Heat then also shifts their frequencies, which is left out, and can change the value by a third or more.", "A separate calculation of its harmonic spectrum, by frozen waves, found no imaginary mode at its own wavevectors."]}, "run_times": {"this_property": ["Drawing of randomly displaced supercells: 1 s on 4 vCPUs (AMD EPYC).", "r²SCAN single point, 110 runs: from 6 s (24 atoms, 18 k-points) to 16 s (18 atoms, 75 k-points) on 4 vCPUs (AMD EPYC), summing to 17 min.", "r²SCAN single point, 2 runs (30 atoms, 48 k-points): 7 s each on 16 vCPUs (AMD EPYC).", "r²SCAN DFPT permittivity and Born charges with their ground state (6 atoms, 144 k-points, further k-points of its own for the field's response): 8 s on 4 vCPUs (AMD EPYC).", "phono3py and FourPhonon, phonon Boltzmann transport with three-phonon scattering and randomly sampled four-phonon processes, after a fit of force constants to given forces (6 atoms, 2,057 three-phonon q-points): 4.0 min on 16 vCPUs (AMD EPYC).", "Together these used 2.3 vCPU-hours."]}}